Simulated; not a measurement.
{"formula": "Sr4PbPt4O11", "space_group": "P-1", "property": "relaxed structure and formation energy", "method": {"name": "r²SCAN", "program": "dft", "known_error": "On oxides and halides in our tests, it missed measured formation enthalpies by 0.07 eV per atom and volumes by 1% on average. Its competing phases and elements may have used any of our builds. Put on one zero, their energies agreed within 0.13 meV per atom in nine of ten, but about one magnetic run in fifty ended in another state."}, "notes": ["A learned potential took the relaxation's first steps, and DFT finished it. No distortion of lower symmetry was looked for, except any that an order of spins or orbitals brings, so the crystal may be unstable against one.", "The values with spin–orbit coupling rest on a further run, with no atom moved. All the others leave it out.", "The hull is built from a list of measured and predicted phases of these elements, in the same method. Most of those were relaxed by a learned potential and then loosely by DFT, which in a few left the potential's cell as it was.", "In our tests the cohesive energies of 22 transition metals missed by 0.4 eV per atom on average, and a compound carries its elements' errors in proportion.", "Without spin–orbit coupling, which lowers free atoms of Tl, Pb, Bi and Po, the cohesive energy is too high.", "A label such as Sr1 counts that element's sites, in the structure's order.", "The formation energy is relative to fcc Sr (ferromagnetic in r²SCAN, unlike the real metal; the moments lower that metal by about 8 meV per Sr atom), fcc Pb, fcc Pt and O₂ molecules.", "Our list of phases has no other structure of this formula, so none was compared."], "caution": "Some of these results are doubtful; see the notes after them.", "values": {"formation_energy_eV_per_atom": -1.784, "energy_above_hull_meV_per_atom": 0, "cohesive_energy_eV_per_atom": 4.98, "band_gap_eV": 0.76, "gap_is_direct": true, "least_direct_gap_eV": 0.76, "density_g_per_cm3": 8.76, "volume_Å3_per_atom": 14.35, "magnetic_order": "none", "formation_energy_with_spin_orbit_eV_per_atom": -1.779, "band_gap_with_spin_orbit_eV": 0.68, "least_direct_gap_with_spin_orbit_eV": 0.68, "dimensions_of_bonding": 3, "is_polar": false, "nearest_neighbours_Å": {"Pt–O": 1.98, "Pb–O": 2.23, "Sr–O": 2.53}, "neighbours": {"Sr1 and Sr2": "7 O at 2.53 to 2.70 Å", "Sr3 and Sr4": "10 O at 2.53 to 2.99 Å", "Pb": "3 O (2 at 2.23 and 1 at 2.24 Å) [PbO₃ trigonal pyramid]", "Pt1 and Pt4": "5 O at 1.98 to 2.04 Å and 1 Pt at 2.65 to 2.66 Å [PtO₅ square pyramid]", "Pt2 and Pt3": "4 O at 2.01 to 2.04 Å and 1 Pt at 2.65 to 2.66 Å [PtO₄ square]", "O1, O3 and O9": "2 Pt at 2.01 to 2.04 Å (114 to 116° apart) and 3 Sr (2 at 2.54 to 2.57 and 1 at 2.93 to 2.99 Å)", "O2, O4, O8, O10 and O11": "2 Pt at 2.00 to 2.04 Å (114 to 116° apart) and 3 Sr at 2.53 to 2.89 Å", "O5": "1 Pb at 2.23 Å and 4 Sr (1 at 2.57, 2 at 2.59 and 1 at 2.60 Å)", "O6": "1 Pt at 1.98 Å, 1 Pb at 2.24 Å (Pt–O–Pb 128°) and 3 Sr (1 at 2.53, 1 at 2.85 and 1 at 2.87 Å)", "O7": "1 Pt at 1.99 Å, 1 Pb at 2.23 Å (Pt–O–Pb 127°) and 3 Sr (1 at 2.58, 1 at 2.85 and 1 at 2.88 Å)"}, "shortest_distances_of_other_pairs_Å": {"Sr–Pt": 3.27, "Sr–Sr": 3.5, "Sr–Pb": 3.65, "Pb–Pt": 3.78}, "lowest_mixture_of_other_formulas": [{"formula": "Sr3Pt2O6", "space_group": "C2/c", "share_of_atoms": 0.55, "formation_energy_eV_per_atom": -2.05, "structure_is_by_analogy": true}, {"formula": "SrPt2O4", "space_group": "P-1", "share_of_atoms": 0.35, "formation_energy_eV_per_atom": -1.447, "structure_is_by_analogy": true}, {"formula": "PbO", "space_group": "P4/nmm", "share_of_atoms": 0.1, "formation_energy_eV_per_atom": -1.248, "structure_is_from": "the Materials Project"}], "energy_above_that_mixture_meV_per_atom": -25}, "structure": {"cell": {"a": 5.691, "b": 9.992, "c": 10.098, "alpha": 89.53, "beta": 89.72, "gamma": 89.87}, "sites": [["Sr", "2i", 0.2494, 0.0338, 0.1268], ["Sr", "2i", 0.2504, 0.3753, 0.0473], ["Sr", "2i", 0.2512, 0.1151, 0.4835], ["Sr", "2i", 0.2511, 0.4659, 0.3944], ["Pb", "2i", 0.2161, 0.7548, 0.7285], ["Pt", "2i", 0.2486, 0.7932, 0.3539], ["Pt", "2i", 0.2499, 0.7022, 0.1071], ["Pt", "2i", 0.251, 0.128, 0.8163], ["Pt", "2i", 0.2505, 0.3766, 0.7228], ["O", "2i", 0, 0.9312, 0.3098], ["O", "2i", 0.001, 0.167, 0.9551], ["O", "2i", 0.0055, 0.5614, 0.1495], ["O", "2i", 0.0122, 0.3298, 0.5854], ["O", "2i", 0.1748, 0.2478, 0.2649], ["O", "2i", 0.2465, 0.8668, 0.5356], ["O", "2i", 0.2513, 0.5548, 0.6338], ["O", "2i", 0.488, 0.3281, 0.584], ["O", "2i", 0.4917, 0.5602, 0.1523], ["O", "2i", 0.4952, 0.9325, 0.31], ["O", "2i", 0.4971, 0.168, 0.9556]], "relaxed_in": "r²SCAN", "before_relaxation": {"source": "a calculated one from the Materials Project", "space_group": "P-1", "cell": {"a": 5.765, "b": 10.123, "c": 10.221, "alpha": 89.55, "beta": 89.83, "gamma": 89.99}, "sites": [["Sr", "2i", 0.2489, 0.0329, 0.1273], ["Sr", "2i", 0.2498, 0.3756, 0.047], ["Sr", "2i", 0.2509, 0.1156, 0.4843], ["Sr", "2i", 0.2512, 0.4661, 0.3949], ["Pb", "2i", 0.2157, 0.7553, 0.729], ["Pt", "2i", 0.2492, 0.7929, 0.3541], ["Pt", "2i", 0.2498, 0.703, 0.1073], ["Pt", "2i", 0.2508, 0.1288, 0.8159], ["Pt", "2i", 0.2505, 0.3769, 0.7235], ["O", "2i", 0.0002, 0.9307, 0.3102], ["O", "2i", 0.0015, 0.1667, 0.9546], ["O", "2i", 0.0056, 0.562, 0.1484], ["O", "2i", 0.0113, 0.3309, 0.5853], ["O", "2i", 0.1764, 0.2474, 0.2636], ["O", "2i", 0.2501, 0.868, 0.5364], ["O", "2i", 0.2551, 0.5555, 0.6341], ["O", "2i", 0.4876, 0.3287, 0.5843], ["O", "2i", 0.4909, 0.5611, 0.1507], ["O", "2i", 0.4958, 0.9323, 0.3095], ["O", "2i", 0.4968, 0.1677, 0.9557]]}}, "notes_on_the_results": {"notes": ["Through their 7 O, Sr1 and Sr2 each share faces with 2 Sr, edges with 2 Sr and 5 Pt, and corners with 5 Sr, 1 Pb and 2 Pt. Through their 10 O, Sr3 and Sr4 each share faces with 4 Sr and 3 Pt, edges with 1 Pb and 2 Pt, and corners with 7 Sr, 2 Pb and 2 Pt. Through its 3 O, Pb shares edges with 2 Sr, and corners with 6 Sr and 2 Pt. Through their 5 O, Pt1 and Pt4 each share faces with 3 Sr, edges with 2 Sr, and corners with 2 Sr, 1 Pb and 4 Pt (Pt–O–Pt 114 to 116°). Through their 4 O, Pt2 and Pt3 each share edges with 5 Sr, and corners with 2 Sr and 4 Pt (Pt–O–Pt 114 to 116°).", "The relaxed crystal is itself among the listed phases, one from the Materials Project, and the Materials Project or the COD lists a sample in its space group.", "No moments survive from a start with parallel spins.", "The band gap is direct, at Γ. The valence bands are as high at a point near k = (0, 0.06, 0.2), to within 0.01 eV. Here k is in the reciprocal axes of the conventional cell.", "Spin–orbit coupling changes the gap by at most a third, and on average narrows the direct gaps by under a third of the least one, so the bands are taken not to be inverted by it. Its band edges weren't searched for again with spin–orbit coupling, so its gap with that may be too wide.", "In our tests on compounds of Rh, Ir, Pd, Pt or Au with oxygen or a halogen, so narrow a gap in r²SCAN was typically 45 to 65% narrower than HSE06's, which may itself be too wide."]}, "run_times": {"relaxation_and_ground_state": ["The learned potential PET-MAD, first guess at the structure, which DFT may not use (40 atoms): 25 s on 4 vCPUs (Intel Xeon).", "r²SCAN single point, 3 runs (40 atoms): from 11 s (24 k-points) to 34 s (64 k-points) on 16 vCPUs (AMD EPYC), summing to 65 s.", "r²SCAN relaxation (40 atoms, 32 k-points, 5 steps): 33 s on 16 vCPUs (AMD EPYC).", "r²SCAN single point with band energies, 2 runs (40 atoms, 48 k-points): 34 s (bands at 37 k-points) and 56 s (bands at 100 k-points) on 16 vCPUs (AMD EPYC).", "r²SCAN+SOC single point with band energies (40 atoms, 24 k-points, bands at 15 k-points): 62 s on 16 vCPUs (AMD EPYC).", "Together these used 68 vCPU-minutes."]}}